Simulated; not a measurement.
{"formula": "TaO2", "space_group": "I4_1/a", "property": "Seebeck coefficient against doping and temperature", "of": {"carriers": "holes"}, "method": {"name": "Boltzmann equation at a constant relaxation time, on r²SCAN's bands with spin–orbit coupling", "program": "The DFT code and BoltzTraP2 26.3.1", "known_error": "In our tests on 18 doped crystals with gaps under 1 eV in r²SCAN, it missed 76 measured coefficients by 24 μV/K in the median, and nine in ten by under 100. Our checks add no k-points between the lines that a note describes, so a value can occasionally be off by several times what they show, above all where many bands cross near an edge, as in a supercell."}, "notes": ["The undoped values hang on the gap, and the coefficient above all on the assumption that electrons and holes have the same relaxation time. At 300 K they hold only for a perfect crystal, since a real one's defects can outnumber so few carriers.", "Each mass is that of one parabolic band with as many holes and the same conductivity or Seebeck coefficient. Those are of the holes alone, and count the undoped crystal's own among them.", "The values without an axis are for grains of all orientations side by side.", "While one sign of carrier conducts, the coefficient depends on how the relaxation time changes with energy, and not on its length. The second set of values has scattering in proportion to the density of states, which in doped crystals missed measurements by more, nearly always falling short, and sometimes had the wrong sign.", "Doping only moves the Fermi level in the static crystal's bands, which is crude at 10²¹ per cm³. Phonon drag and polarons are left out, and whether the crystal can be so doped or so heated isn't calculated."], "caution": "Some of these results are doubtful; see the notes after them.", "values": {"net_doping_per_cm3": [1e+18, 1e+19, 1e+20, 1e+21], "seebeck_coefficient_microvolt_per_K": {"300 K": [695, 497, 301, 138], "600 K": [-124, 514, 404, 217], "900 K": [-225, -157, 299, 257]}, "seebeck_coefficient_with_scattering_by_density_of_states_microvolt_per_K": {"300 K": [644, 446, 252, 82], "600 K": [-144, 460, 348, 166], "900 K": [-256, -196, 248, 227]}, "seebeck_coefficient_by_axis_microvolt_per_K": {"a": {"300 K": [695, 497, 303, 155], "600 K": [-311, 485, 436, 254], "900 K": [-306, -248, 268, 292]}, "c": {"300 K": [694, 496, 300, 129], "600 K": [126, 535, 382, 191], "900 K": [-78, -3, 332, 223]}}, "conductivity_over_relaxation_time_1e18_per_ohm_m_s": {"300 K": [0.0054, 0.054, 0.52, 4.3], "600 K": [0.021, 0.044, 0.4, 3.8], "900 K": [0.32, 0.3, 0.43, 3.3]}, "conductivity_over_relaxation_time_by_axis_1e18_per_ohm_m_s": {"a": {"300 K": [0.0028, 0.028, 0.27, 2.2], "600 K": [0.018, 0.028, 0.24, 2.4], "900 K": [0.31, 0.29, 0.33, 2.5]}, "c": {"300 K": [0.01, 0.1, 1.0, 8.4], "600 K": [0.027, 0.077, 0.72, 6.5], "900 K": [0.34, 0.34, 0.63, 5.1]}}, "undoped_seebeck_coefficient_microvolt_per_K": {"300 K": -433, "600 K": -308, "900 K": -232}, "undoped_seebeck_coefficient_with_scattering_by_density_of_states_microvolt_per_K": {"300 K": -348, "600 K": -314, "900 K": -262}, "undoped_seebeck_coefficient_by_axis_microvolt_per_K": {"a": {"300 K": -784, "600 K": -458, "900 K": -312}, "c": {"300 K": null, "600 K": null, "900 K": -87}}, "undoped_conductivity_over_relaxation_time_1e18_per_ohm_m_s": {"300 K": 1.3e-05, "600 K": 0.022, "900 K": 0.32}, "undoped_conductivity_over_relaxation_time_by_axis_1e18_per_ohm_m_s": {"a": {"300 K": 1.1e-05, "600 K": 0.021, "900 K": 0.31}, "c": {"300 K": 1.7e-05, "600 K": 0.026, "900 K": 0.34}}, "undoped_carriers_of_each_sign_per_cm3": {"300 K": 830000000000000.0, "600 K": 1.6e+18, "900 K": 2.6e+19}, "fermi_level_below_the_valence_band_top_eV": {"300 K": [-0.15, -0.09, -0.03, 0.05], "600 K": [-0.32, -0.24, -0.12, 0.01], "900 K": [-0.34, -0.33, -0.23, -0.05]}, "conductivity_mass_in_electron_masses": {"300 K": [5.2, 5.2, 5.4, 6.6], "600 K": [6.9, 6.9, 7.0, 7.5], "900 K": [8.1, 8.1, 8.1, 8.4]}, "seebeck_mass_in_electron_masses": {"300 K": [4.8, 4.8, 4.8, 5.4], "600 K": [5.4, 5.4, 5.4, 5.6], "900 K": [5.3, 5.3, 5.3, 5.3]}, "highest_power_factor_over_relaxation_time_1e10_W_per_m_K2_s": {"300 K": 8.1, "600 K": 18, "900 K": 22}, "doping_at_that_power_factor_per_cm3": {"300 K": 1e+21, "600 K": 1e+21, "900 K": 1e+21}, "seebeck_coefficient_at_that_power_factor_microvolt_per_K": {"300 K": 138, "600 K": 217, "900 K": 257}, "gap_of_these_bands_eV": 0.67}, "structure": {"origin_choice": 2, "cell": {"a": 13.748, "c": 5.946}, "sites": [["Ta", "16f", 0.1152, 0.1244, 0.4745], ["Ta", "16f", 0.1252, 0.3834, 0.2236], ["O", "16f", 0.0121, 0.3742, 0.9901], ["O", "16f", 0.0263, 0.3756, 0.503], ["O", "16f", 0.1249, 0.0246, 0.7488], ["O", "16f", 0.125, 0.012, 0.2574]], "relaxed_in": "r²SCAN", "starting_structure": "a calculated one from the Open Quantum Materials Database"}, "ground_state": {"method": "r²SCAN", "program": "dft", "energy_above_hull_meV_per_atom": 44, "magnetic_order": "none"}, "notes_on_the_results": {"notes": ["The undoped crystal's own electrons and holes change the coefficient by 10 μV/K or more up to 10¹⁹ per cm³ at 600 K and up to 10²⁰ at 900 K, and the second set's often at heavier doping and lower temperature too. Those values, of which some even have their sign reversed, hang on the gap, and on giving electrons and holes the same relaxation time. r²SCAN usually makes a gap too narrow. HSE06 gives these bands a gap of 1.32 eV.", "The holes are so heavy that they may hop rather than move in bands, which the calculation assumes.", "The bands have a gap of 0.67 eV, against a gap of 0.69 eV without spin–orbit coupling.", "Within 0.3 eV of their top, the valence bands have maxima at a point near k = (0.01, 0, 0.54) (2 valleys), at the zone-boundary point k = (0.5, 0.5, 0.5) (one valley, 0.09 eV lower), at a point near k = (0, 0, 0.33) (2 valleys, shared by 2 bands, 0.12 eV lower), at a point near k = (1, 0, 0.36) (2 valleys, 0.12 eV lower) and further off at other points. Here k is in the reciprocal axes of the conventional cell. Valleys with a barrier of under 15 meV between them count as one. Where two bands cross, the interpolation can make the crossing look like a valley.", "The sums count the calculated bands' states within 1.2 eV of the band edges, with BoltzTraP2's limit on the Fermi function's argument (fd._FD_XMAX) set to 60. For the second set, our script finds the mean squared velocity at each energy in bins of 0.005 meV, on up to eight randomly shifted k-meshes.", "BoltzTraP2 interpolated the bands from 340 k-points that symmetry leaves distinct, and misses further points near the edges by about 1 meV. The crystal's lattice planes lie up to 9.7 Å apart, so each k-point near a band edge was put on a line of 12 across the zone, at right angles to those planes. As a check, the sums were repeated with lines of half as many, with other random shifts. That changes the given tables of Seebeck coefficients and conductivities by 5% or less, with a coefficient's size taken as at least 86 μV/K and at most 500. Any that it changes by over 5%, or doesn't give, is null, as is an axis's coefficient wherever its conductivity is. So is any mass or power factor that rests on one, or itself changes by over 10%, or whose best doping isn't settled.", "The highest power factor is sought among the dopings of 10¹⁷ to 10²¹ per cm³ that give the coefficient the carriers' own sign, and leave the Fermi level within 0.5 eV of the gap. At 300, 600 and 900 K it is still rising at one of those limits.", "The remaining notes are on the crystal's structure and ground state.", "At its size, the gap in r²SCAN is typically 20 to 40% too narrow, by our tests, and can be under half the real one."]}, "run_times": {"this_property": ["r²SCAN+SOC single point with band energies, 3 runs (48 atoms, 45 k-points): from 1.9 min (bands at 38 k-points) to 5.0 min (bands at 97 k-points) on 16 vCPUs (Intel Xeon), summing to 8.8 min.", "r²SCAN+SOC single point with band energies, 3 runs (48 atoms, 45 k-points): from 2.4 min (bands at 79 k-points) to 6.1 min (bands at 78 k-points) on 16 vCPUs (Intel Xeon), summing to 14 min.", "BoltzTraP2, band interpolation and Boltzmann transport, 2 runs (48 atoms, 19 bands): 8 s (340 irreducible k-points) and 8 s (196 irreducible k-points) on 4 vCPUs (AMD EPYC).", "BoltzTraP2, band interpolation and search for valleys (48 atoms, 19 bands, 110 irreducible k-points): 2 s on 4 vCPUs (Intel Xeon).", "Together these used 6.2 vCPU-hours."]}}